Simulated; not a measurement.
{"formula": "SrNiRhCu", "space_group": "R3m", "property": "Bader charges", "method": {"name": "r²SCAN, with Bader's analysis of the density", "program": "our DFT code", "known_error": "In our tests on over 100 crystals, our DFT code's and VASP's mean charges of an element differed by 0.01 e in the median, and by about 0.3 e at most, in perchlorates, where our DFT code's match a calculation with all the electrons."}, "notes": ["A Bader charge is not an oxidation state: in a salt it's usually smaller, and in an alloy it also counts how the atoms share the space.", "Our own script averages the atoms' charges, and gives any maximum of the density on a bond between two like atoms of a non-metal or metalloid to those atoms.", "Electrons between the atoms, as in an electride, count as an atom's unless the density has a maximum there."], "structure": {"cell": {"a": 4.183, "c": 15.557}, "sites": [["Sr", "3a", 0, 0, 0], ["Ni", "3a", 0, 0, 0.49], ["Rh", "3a", 0, 0, 0.8112], ["Cu", "3a", 0, 0, 0.1884]], "relaxed_in": "r²SCAN", "starting_structure": "a calculated one from the Alexandria database"}, "values": {"mean_charges_e": {"Sr": 1.37, "Ni": -0.27, "Rh": -0.84, "Cu": -0.26}, "mean_basin_volumes_Å3": {"Sr": 20.2, "Ni": 17.9, "Rh": 23.1, "Cu": 17.3}}, "ground_state": {"method": "r²SCAN", "program": "our DFT code", "energy_above_hull_meV_per_atom": 38, "magnetic_order": "none"}, "run_times": {"this_property": ["Our DFT code, r²SCAN single point with Bader charges (4 atoms, 3,125 k-points): 41 s on 4 vCPUs (AMD EPYC)."]}}